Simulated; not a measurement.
{"formula": "LiUI4Cl2", "space_group": "C2", "property": "refractive index and optical absorption", "method": {"name": "r²SCAN+rVV10 by independent particles, moved to HSE06's gap, without excitons, local fields, phonons or spin–orbit coupling", "program": "dft", "known_error": "We have no test on magnets, and in our tests on 54 other crystals with direct gaps over 1.2 eV, it missed the refractive index measured below the gap by 3% on average."}, "notes": ["Spin–orbit coupling, which is left out, splits a partly filled f shell, and may change the gap and this spectrum markedly.", "The onsets share the error of HSE06's gap. We have no test on such magnets, and in our tests on four magnetic dioxides of actinides HSE06 missed the measured gap by 0.3 eV on average.", "The remaining notes are on the crystal's structure and ground state.", "A partly filled 5f shell has several states in r²SCAN, and a calculation can end in one that is up to 0.1 eV per atom above the lowest, with another gap and another ranking of the magnetic orders.", "The ground state's moments on uranium are the spins alone, without the orbital moments that spin–orbit coupling brings. The real moments on uranium, and their order, may be quite different, or they may vanish.", "r²SCAN puts the filled 5f levels of uranium too high and the empty ones too low, so the real gap may be much wider than r²SCAN's, as it was by 1.5 to 2 eV in our tests of three dioxides.", "r²SCAN+rVV10 can choose the wrong magnetic order, or give one to a crystal that really has none."], "caution": "Some of these results are doubtful; see the notes after them.", "structure": {"cell": {"a": 6.728, "b": 13.09, "c": 6.842, "beta": 104.86}, "sites": [["Li", "2a", 0, 0, 0], ["U", "2b", 0, 0.1022, 0.5], ["I", "4c", 0.2507, 0.9418, 0.7494], ["I", "4c", 0.2529, 0.2556, 0.7472], ["Cl", "4c", 0.2328, 0.0966, 0.2579]], "relaxed_in": "r²SCAN+rVV10", "starting_structure": "a calculated one, made by putting other elements into a structure from the Materials Project or the Crystallography Open Database and relaxing it with the learned potential PET-OMat"}, "values": {"refractive_index_at_long_wavelengths": 2.21, "electronic_permittivity": 4.87, "refractive_index_at_589_nm": 2.63, "refractive_index_at_589_nm_by_polarisation": {"at 35° from a": 2.17, "along b": 2.73, "at 50° from c": 2.93}, "birefringence_at_long_wavelengths": 0.312, "birefringence_at_589_nm": 0.76, "abbe_number": null, "onset_of_direct_absorption_at_1_per_μm_eV": 1.75, "onset_above_band_gap_eV": 0.02, "onset_of_direct_absorption_at_10_per_μm_eV": 2.27, "direct_absorption_at_589_nm_per_μm": 3.0, "efficiency_of_an_ideal_solar_cell_0.5_μm_thick_by_direct_absorption_percent": 26.9}, "ground_state": {"method": "r²SCAN+rVV10", "program": "dft", "energy_above_hull_meV_per_atom": 28, "magnetic_order": "antiferromagnetic"}, "notes_on_the_results": {"notes": ["Every transition is moved up by 0.63 eV, which makes the least direct gap 1.75 eV, as in HSE06. The band gap in HSE06 is 1.73 eV, and without phonons nothing is absorbed between the two.", "The transition across r²SCAN+rVV10's least direct gap is weak: its Kane energy 2|p|²/m is 0.10 eV, as a mean over polarisations. That is summed over the 2 transitions within about 0.03 eV of the lowest. The first transition at that point whose mean Kane energy is 1 eV or more lies 2.61 eV higher.", "Some polarisation reaches 1 per μm at 1.75 eV, and at 2.12 eV all of them do, a spread of 0.37 eV. The first polarisation lies along b and the last at 36° from a, 90° apart.", "Up to 9 eV, the mean ε₂, smoothed by 0.1 eV, has 5 peaks, of which the lowest in energy and the most prominent are 4.0 at 2.8 eV, 2.5 at 4.3 eV, 3.7 at 5.4 eV and 5.5 at 8.1 eV.", "Light of 589 nm lies above the direct gap, so the index there is the real part of a complex one, which we haven't tested and which can change fast with the wavelength. The mean index rises by 0.0334 from 656 to 486 nm, for an Abbe number of 49.1, which doesn't count, since the crystal absorbs at or near those wavelengths.", "Sunlight (AM1.5G) offers 21.6 mA/cm² above the band gap of 1.73 eV, of which a film 500 nm thick on a mirror, with no reflection at its front, absorbs 20.4. With only the radiative loss of a perfect absorber with that gap, a film's efficiency would be 26.9%.", "In a magnet one shift for all transitions is crude, and those within an ion's own shell, which colour many such crystals, are missing. Local fields would lower the index and the absorption most for light polarised perpendicular to its chains. With uranium, spin–orbit coupling could lower the edge by anything from almost nothing to about 1.2 eV, and no value from this spectrum is corrected for that. If p, d or f levels of uranium and I form a band edge, spin–orbit coupling mixes them, which can brighten a weak or forbidden transition, though not one that parity forbids, and can shrink the spread between polarisations. r²SCAN+rVV10 misplaces the f levels of uranium, so the transitions from or to them are unreliable.", "The remaining notes are on the crystal's structure and ground state.", "The crystal's relaxation moved far from the starting structure."]}, "run_times": {"this_property": ["HSE06 single point with band energies, 2 runs (16 atoms, 12 k-points, bands at 7 k-points, spin-polarised): 7.6 to 26 min each on 16 vCPUs.", "PBEsol+U single point, 2 runs (16 atoms, 9 k-points, spin-polarised): 23 to 35 s each on 4 vCPUs (Intel Xeon).", "PBEsol+U single point (16 atoms, 9 k-points, spin-polarised): 20 s on 16 vCPUs (AMD EPYC).", "PBEsol+U search for the lowest filling of the orbitals (16 atoms, 9 k-points, spin-polarised, light settings): 3.9 min on 4 vCPUs (Intel Xeon).", "r²SCAN+rVV10 single point with independent-particle optics, 2 runs (16 atoms, 80 k-points, spin-polarised): 3.5 min (1 k-point for the optics, 52 empty bands) and 43 min (123 empty bands, k·p interpolation between the k-points) on 16 vCPUs (Intel Xeon).", "Together these used 22 vCPU-hours."]}}